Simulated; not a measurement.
{"formula": "Na2Sn(OH)6", "space_group": "R-3", "property": "surface energy and band edges", "of": {"face": "(0 0 0 1)", "termination": "3 H, with 3 O at 0.92 Å beneath it as cut"}, "method": {"name": "r²SCAN+rVV10 on a slab, with HSE06 for the band edges that are marked so", "program": "dft", "known_error": "In our tests on ten faces, ionisation energies were on average 0.4 eV off in HSE06 and 0.8 in r²SCAN, and up to 1.1 and 1.7 too low (MgO), and seven faces' affinities 0.3 and 0.4 eV off on average, and up to 0.9 and 1.2; the surface energy is untested."}, "notes": ["Layers, chains or molecules can stay where the learned potential left them, with forces under the limit, so the outer atoms' moves are unsure.", "The cut breaks no bond between nearest neighbours.", "The slab is bare and stoichiometric. A learned potential (PET-OMat) chose its cut and starting positions, from which r²SCAN+rVV10 relaxed it, with its middle held. A reconstruction may have been missed.", "The values leave out spin–orbit coupling.", "The remaining notes are on the crystal's structure and ground state.", "A real form can lie above another if it is made at high pressure or temperature. DFT can also misrank two forms, as r²SCAN puts rutile above anatase, and hcp Co above bcc.", "The gap in r²SCAN+rVV10 is typically 20 to 30% too narrow, by our tests."], "caution": "Some of these results are doubtful; see the notes after them.", "structure": {"cell": {"a": 5.875, "c": 13.922}, "sites": [["Na", "6c", 0, 0, 0.333], ["Sn", "3a", 0, 0, 0], ["O", "18f", 0.0017, 0.296, 0.0813], ["H", "18f", 0.039, 0.2787, 0.1476]], "relaxed_in": "r²SCAN+rVV10", "starting_structure": "a measured one from the Crystallography Open Database", "slab": {"atoms": 75, "thickness_A": 23.2, "surface_cell": {"a": 5.87, "b": 5.87, "gamma": 120.0}}}, "values": {"surface_energy_J_per_m2": null, "ionisation_energy_eV": 5.67, "electron_affinity_eV": 1.48, "ionisation_energy_hse06_eV": 6.52, "electron_affinity_hse06_eV": 1.07, "gap_at_face_eV": 4.19, "tensile_surface_stress_averaged_over_directions_N_per_m": 0.1, "outer_atoms_move_out_from_slab_middle_A": {"H": -0.23}}, "ground_state": {"method": "r²SCAN+rVV10", "program": "dft", "energy_above_hull_meV_per_atom": 8, "magnetic_order": "none"}, "notes_on_the_results": {"notes": ["Relaxed in a learned potential, the crystal would itself distort in this face's cell. That may have lowered the surface energy by up to 0.03 J/m², so it isn't given as a value. The slab's free planes may have distorted too, so its other values are less sure.", "Hydrogen atoms well under the face turn as it relaxes, so a thicker slab may have a lower surface energy, and a thinner slab gives 0.29 J/m².", "The remaining notes are on the crystal's structure and ground state.", "The crystal lies 8 meV per atom above another structure of this formula, one from OQMD in space group P-3."]}, "run_times": {"this_property": ["The learned potential PET-OMat, first guess at the structure, which DFT may not use (15 atoms): 12 s on 4 vCPUs (Intel Xeon).", "The learned potential PET-OMat, screening and relaxations of candidate slabs, 3 runs (at most 128 atoms): from 2.3 min (1 face) to 12 min (13 faces) on 16 vCPUs (AMD EPYC), summing to 17 min.", "r²SCAN+rVV10 relaxation in a fixed cell, 6 runs (9 k-points, cell with vacuum): from 24 s (45 atoms, 8 steps) to 44 s (75 atoms, 9 steps) on 16 vCPUs (Intel Xeon), summing to 3.2 min.", "r²SCAN+rVV10 single point, 8 runs (cell with vacuum): from 8 s (45 atoms, 16 k-points) to 29 s (75 atoms, 16 k-points) on 16 vCPUs (Intel Xeon), summing to 2.3 min.", "r²SCAN+rVV10 single point, 3 runs: from 19 s (15 atoms, 96 k-points) to 25 s (45 atoms, 9 k-points, cell with vacuum) on 4 vCPUs (Intel Xeon), summing to 63 s.", "r²SCAN+rVV10 single point (15 atoms, 96 k-points): 11 s on 4 vCPUs (AMD EPYC).", "r²SCAN+rVV10 single point with band energies, 3 runs (75 atoms, 16 k-points, cell with vacuum): from 42 s (bands at 14 k-points) to 61 s (bands at 38 k-points) on 16 vCPUs (Intel Xeon), summing to 2.7 min.", "r²SCAN+rVV10 single point with band energies, 2 runs (15 atoms, bands at 1 k-point): 6 s (50 k-points) and 6 s (4×4×4 k-mesh) on 4 vCPUs (Intel Xeon).", "HSE06 single point with band energies (15 atoms, 50 k-points, bands at 1 k-point): 11 s on 16 vCPUs (AMD EPYC).", "HSE06 single point, 3 runs (45 atoms, 9 k-points, cell with vacuum): 32 to 63 s each on 16 vCPUs, summing to 2.2 min.", "Together these used 7.4 vCPU-hours.", "These runs were for 3 cuts of its faces together."]}}